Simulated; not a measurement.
{"material": "amorphous Ag₁₁Te₈₉", "nominal_atomic_percent": {"Ag": 11.0, "Te": 89.0}, "how_its_cells_were_made": "The learned potential PET-MAD-S 1.6 cooled 6 melts of about 100 atoms (starting temperature 800 to 900 K) at 6.3 to 7.3 K/ps, under 1 GPa and with its pressure corrected to DFT's, to 45% of their starting temperature, and then to 300 K in a few ps. VASP, in r²SCAN+rVV10 without spin, then relaxed each glass's atoms and volume at 0 K. The melts were cooled under a load, which was chosen to bring six trial glasses near their measured densities. So fast a quench leaves more disorder than a real glass has, and the composition may really crystallise or unmix.", "cells": 6, "density": {"method": "The volume that VASP's r²SCAN+rVV10 gave after the learned potential's quench.", "known_error": "It was about 4% under the measured density in 32 chalcogenide glasses and films.", "g_per_cm3": 6.22}, "thermal_conductivity": {"method": "Calculated by the harmonic theory of Allen and Feldman, in r²SCAN+rVV10 without spin, by our plane-wave PAW DFT code. That relaxed each cell's atoms again at its volume, to 0.003 eV/Å, and found its force constants by perturbation theory, at 420 eV and Γ. They were interpolated to 4×4×4 wavevectors. The long-ranged forces of the Born charges are left out in every cell, where the filled and empty levels at that k-point, which may be a defect's, lie within 0.5 eV, and the levels there are smeared by 0.05 eV. A mode's diffusivity sums its couplings to the others by the heat flux, and we gave that sum's delta function a Gaussian's standard deviation of 0.25 to 0.26 meV, which is four spacings of the lower half of the modes. The modes have Bose–Einstein statistics, and the structure is frozen at every temperature. Anharmonicity, the long free paths of sound waves, any electrons' heat and a film's interfaces are left out.", "known_error": "It usually reads low, and it failed its check on changes. For about 35 chalcogenide glasses and films at room temperature, it gave a median of about 0.75 of the measured value, and 0.6 to 1.15 for eight in ten. Most bulk selenides read about 0.7, as did Ge₂Sb₂Te₅, the best-measured film, while one laboratory's films and two Te-rich glasses mostly read high. It followed the changes among bulk Ge–Ga–Se glasses, but among like tellurides it did worse than assuming none. Other temperatures are unchecked, and many such glasses soften or crystallise below 600 K.", "numerical_tests": "In tests on about ten chalcogenide cells, another k-point moved the value at 300 K by up to 4%, and the recommended 500 eV by about 1% at most. Leaving out the Born charges' forces lowered it by 2 to 6%. VASP's force constants, with our own sum, gave 7% more in one cell. Twice the atoms moved GeSe₂'s by −1 ± 3%.", "at_300_k_w_per_m_k": 0.164, "its_standard_error_over_the_cells": 0.004, "by_cell_at_300_k_w_per_m_k": {"1": 0.158, "2": 0.155, "3": 0.175, "4": 0.178, "5": 0.167, "6": 0.153}, "thermal_diffusivity_at_300_k_mm2_per_s": 0.135, "by_temperature_w_per_m_k": {"100 K": 0.155, "150 K": 0.16, "200 K": 0.163, "250 K": 0.164, "300 K": 0.164, "400 K": 0.165, "500 K": 0.165, "600 K": 0.165}}, "minimum_thermal_conductivity": {"method": "Cahill and Pohl's formula, for comparison, with the speeds of sound from Voigt's averages of VASP's r²SCAN+rVV10 elastic constants. For those a learned potential proposed how the ions follow a strain.", "known_error": "It reads high. For about 35 chalcogenides, the value at 300 K was a median 1.3 times the measured one, and 1.1 to 2.1 for eight in ten. Such cells' Young's moduli average about 14% under the measured ones, so the speeds are probably a little low.", "longitudinal_and_transverse_speeds_km_per_s": [2.38, 1.24], "at_300_k_w_per_m_k": 0.26, "at_high_temperature_w_per_m_k": 0.26}, "thermodynamics": {"method": "Our harmonic sums over the same r²SCAN+rVV10 modes of our DFT code, at constant volume.", "known_error": "They weren't checked against measurements. They leave out anharmonicity, expansion, the glass transition and the configurational entropy.", "heat_capacity_j_per_g_k": {"100 K": 0.173, "150 K": 0.186, "200 K": 0.192, "250 K": 0.194, "300 K": 0.196, "400 K": 0.197, "500 K": 0.198, "600 K": 0.198}, "vibrational_entropy_at_300_k_j_per_k_and_mole_of_atoms": 52.0, "zero_point_energy_mev_per_atom": 15.6}, "vibrations": {"method": "Our sums over the same harmonic r²SCAN+rVV10 modes and Allen–Feldman diffusivities of our DFT code, with the cells pooled. A participation ratio is 1 where all atoms share a mode's energy equally.", "known_error": "They weren't checked against measurements. In four cells of various glasses, VASP's wavenumbers agreed within about 5 cm⁻¹ (root mean square). So small a cell describes the lowest band poorly, and overstates a localised mode's participation ratio.", "columns": ["per cent of the modes", "their mean diffusivity in mm²/s", "per cent of the conductivity at 300 K", "their mean participation ratio at Γ"], "by_wavenumber_per_cm": {"0 to 20": [3.7, 0.433, 11.9, 0.41], "20 to 40": [14.4, 0.255, 27.7, 0.5], "40 to 60": [18.0, 0.188, 25.3, 0.51], "60 to 80": [15.4, 0.133, 15.3, 0.42], "80 to 100": [12.8, 0.09, 8.6, 0.32], "100 to 120": [11.8, 0.062, 5.4, 0.28], "120 to 140": [10.0, 0.048, 3.5, 0.24], "140 to 160": [9.3, 0.029, 2.0, 0.17], "160 to 180": [4.3, 0.008, 0.3, 0.06], "180 to 200": [0.2, 0.002, 0.0, 0.03]}}, "run_times": ["r²SCAN+rVV10 relaxation, perturbation theory and Allen–Feldman sums in our DFT code, 6 runs (97 to 104 atoms): 4,288 to 8,085 s each on 16 vCPUs (AMD EPYC, Intel Xeon)."]}